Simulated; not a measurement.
{"formula": "Mg2CoGe2", "space_group": "C2/m", "property": "orbital make-up of the electronic states", "method": {"name": "r²SCAN, with Löwdin's projections of the states", "program": "our DFT code", "known_error": "In our tests on 61 crystals, our DFT code and VASP agreed within 0.05 eV on a centre and 1 point on a share nine times in ten, but another choice of orbitals often changes a share by 10 to 60% of itself, and typically moves a centre by 0.1 eV, or by 0.3 for an early metal's d and 0.7 for a metal's p."}, "notes": ["Our DFT code projects the states on free atoms' orbitals, made orthogonal by Löwdin's method, and our own script averages over energy, so counts and shares are approximate.", "A shell's centre is the mean energy of the middle 80% of its filled states, over all its element's atoms, and its marks are the means around their 10% and 90% points. Its count includes its share of the bonds, so a formally empty shell has one too.", "Energies are from the Fermi level, and states are counted down to −12 eV, or −17 for Ge 4s and Ge 4p. A shell may have gaps between its marks, so its centre is a mean and needn't be a level. Weight in a distant band can pull a mark far out, and the centre too.", "Densities of states are of both spins, and are converged to about 5%, except beside narrow peaks and in dips. Those at the Fermi level are averaged over about 0.1 eV, so beside a steep edge they take in its tail.", "The rest of the states lies in shells that aren't named, such as most elements' outer s, or in no orbital, as between the atoms. Most metals' empty p shells aren't projected on, so their neighbours' counts and shares take in part of that weight.", "The remaining notes are on the crystal's structure and ground state.", "r²SCAN puts the magnetic metals Cr, Fe and Co too low in energy beside many of their compounds, so one that has been made can seem unstable, most of all where that element is among its competing phases."], "caution": "The crystal's structure or ground state is in some doubt; see the notes after the results.", "structure": {"cell": {"a": 9.815, "b": 4.061, "c": 9.539, "beta": 118.43}, "sites": [["Mg", "4i", -0.0012, 0, 0.1699], ["Mg", "4i", 0.1885, 0, 0.6044], ["Co", "4i", 0.2757, 0, 0.1314], ["Ge", "4i", 0.3506, 0, 0.932], ["Ge", "4i", 0.4871, 0, 0.6267]], "relaxed_in": "r²SCAN", "starting_structure": "a calculated one from the Alexandria database"}, "values": {"filled_shells": {"Co 3d": {"electrons_per_atom": 8.1, "centre_eV": -1.83, "lower_mark_eV": -3.6, "upper_mark_eV": -0.6}, "Ge 4s": {"electrons_per_atom": 1.6, "centre_eV": -9.02, "lower_mark_eV": -11.2, "upper_mark_eV": -4.0}, "Ge 4p": {"electrons_per_atom": 3.6, "centre_eV": -3.41, "lower_mark_eV": -6.6, "upper_mark_eV": -1.0}}, "states_at_the_fermi_level_per_eV_per_atom": 0.35, "mean_states_per_eV_per_atom_in_ranges_from_the_fermi_level": {"−1.5 to 0 eV": 0.64, "−0.3 to 0 eV": 0.4, "0 to 0.3 eV": 0.32, "0 to 1.5 eV": 0.32}, "shares_at_the_fermi_level_percent": {"Co 3d": 48, "Ge 4p": 35, "Ge 4s": 3, "the rest": 14}, "states_at_the_fermi_level_per_eV_per_atom_of_its_element": {"Co 3d": 0.83, "Ge 4s": 0.027, "Ge 4p": 0.31}}, "ground_state": {"method": "r²SCAN", "program": "our DFT code", "energy_above_hull_meV_per_atom": 68, "magnetic_order": "antiferromagnetic"}, "notes_on_the_results": {"notes": ["Within 1.5 eV of the Fermi level the density of states, per eV and atom and averaged over about 0.1 eV, is highest (0.98) at the lower end of that range. Within 1.5 eV of the Fermi level it is lowest (0.26) at +1.30 eV.", "The remaining notes are on the crystal's structure and ground state.", "DFT often gives a metal weak moments that the real one lacks, so this one's may not be real."]}, "run_times": {"this_property": ["Our DFT code, r²SCAN single point with density of states (20 atoms, 175 k-points, 936-point k-mesh for the density of states, spin-polarised): 6.1 min on 16 vCPUs (AMD EPYC)."]}}